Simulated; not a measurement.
{"formula": "BaSb2B4O12", "space_group": "C2/c", "property": "surface energy and band edges", "of": {"face": "(0 1 0)", "termination": "2 O, with Ba (out of BaB2) at 0.51 Å, 2 B (out of BaB2) at 1.23 Å, 2 O at 1.65 Å and 2 O at 2.04 Å beneath it as cut"}, "method": {"name": "r²SCAN on a slab, with HSE06 for the band edges that are marked so", "program": "dft", "known_error": "In our tests on ten faces, ionisation energies were on average 0.4 eV off in HSE06 and 0.8 in r²SCAN, and up to 1.1 and 1.7 too low (MgO), and seven faces' affinities 0.3 and 0.4 eV off on average, and up to 0.9 and 1.2; the surface energy is untested."}, "notes": ["The band edges are the crystal's own, and leave out the face's states in the gap.", "The cut isn't flat, but goes round some atoms.", "The cut breaks 10.6 Ba–O (2.81 to 3.06 Å) and 5.3 Sb–O (1.98 Å) bonds per nm², besides 5.3 Ba–O (3.56 Å) contacts, for the two new faces together.", "The slab is bare and stoichiometric. A learned potential (PET-OMat) chose its cut and starting positions, from which r²SCAN relaxed it, with its middle held. A reconstruction may have been missed.", "The values leave out spin–orbit coupling.", "The remaining notes are on the crystal's structure and ground state.", "The gap in r²SCAN is typically 20 to 30% too narrow, by our tests."], "values": {"surface_energy_J_per_m2": 1.39, "ionisation_energy_eV": 8.42, "electron_affinity_eV": 4.09, "ionisation_energy_hse06_eV": 9.53, "electron_affinity_hse06_eV": 4.05, "gap_at_face_eV": 0.31, "filled_surface_states_above_valence_top_eV": 2.33, "empty_surface_states_below_conduction_bottom_eV": 1.7, "tensile_surface_stress_averaged_over_directions_N_per_m": 0.8, "outer_atoms_move_out_from_slab_middle_A": {"O": -0.03}}, "structure": {"cell": {"a": 6.982, "b": 11.857, "c": 11.108, "beta": 102.64}, "sites": [["Ba", "4e", 0, 0.5339, 0.25], ["Sb", "4c", 0.25, 0.25, 0], ["Sb", "4e", 0, 0.1924, 0.25], ["B", "8f", 0.1175, 0.0273, 0.8915], ["B", "8f", 0.1482, 0.1719, 0.6203], ["O", "8f", 0.0279, 0.2617, 0.5872], ["O", "8f", 0.0768, 0.0621, 0.6232], ["O", "8f", 0.1531, 0.3186, 0.3423], ["O", "8f", 0.1627, 0.0768, 0.3543], ["O", "8f", 0.1939, 0.1824, 0.1486], ["O", "8f", 0.2255, 0.4049, 0.0624]], "relaxed_in": "r²SCAN", "starting_structure": "a measured one from the Crystallography Open Database", "slab": {"atoms": 114, "thickness_A": 17.8, "surface_cell": {"a": 6.98, "b": 11.11, "gamma": 102.6}}}, "ground_state": {"method": "r²SCAN", "program": "dft", "energy_above_hull_meV_per_atom": 0, "magnetic_order": "none"}, "run_times": {"this_property": ["The learned potential PET-OMat, first guess at the structure, which DFT may not use (38 atoms): 8 s on 4 vCPUs (Intel Xeon).", "The learned potential PET-OMat, screening and relaxations of candidate slabs, 4 runs: from 3.8 min (at most 128 atoms, 1 face) to 16 min (at most 128 atoms, 9 faces) on 16 vCPUs (AMD EPYC), summing to 36 min.", "r²SCAN relaxation in a fixed cell, 6 runs (cell with vacuum): from 47 s (76 atoms, 6 k-points, 12 steps) to 3.2 min (228 atoms, 4 k-points, 8 steps) on 16 vCPUs (AMD EPYC), summing to 11 min.", "r²SCAN single point, 15 runs: from 12 s (38 atoms, 32 k-points) to 9.6 min (152 atoms, 40 k-points, cell with vacuum) on 16 vCPUs, summing to 24 min.", "r²SCAN single point with band energies, 3 runs (cell with vacuum): from 1.9 min (114 atoms, 15 k-points, bands at 17 k-points) to 4.8 min (228 atoms, 4 k-points, bands at 12 k-points) on 16 vCPUs (AMD EPYC), summing to 9.6 min.", "r²SCAN single point with band energies, 2 runs (38 atoms, bands at 1 k-point): 11 s (12 k-points) and 13 s (18 k-points) on 4 vCPUs (AMD EPYC).", "HSE06 single point (38 atoms, 12 k-points): 20 s on 16 vCPUs (AMD EPYC).", "HSE06 single point, 3 runs (cell with vacuum): from 63 s (76 atoms, 2 k-points) to 9.6 min (152 atoms, 4 k-points) on 16 vCPUs (AMD EPYC), summing to 13 min.", "Together these used 25 vCPU-hours.", "These runs were for 4 cuts of its faces together."]}}